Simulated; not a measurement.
{"formula": "Sr2Co(PO4)2", "space_group": "P2_1/c", "property": "magnetic ground state among collinear orders", "method": {"name": "r²SCAN+U (U = 2.3 eV on Co)", "program": "dft", "known_error": "On oxides and halides with a U in our tests, it told rightly whether a magnet has a net moment or is an antiferromagnet in 158 of 184, missed measured ordered moments by 0.3 μB on average, and gave an order to 10 of 11 that really have none. Its competing phases and elements may have used one too. Put on one zero, their energies agreed within 0.13 meV per atom in nine of ten, but about one magnetic run in fifty ended in another state."}, "notes": ["The moments are spins alone, and a site's is that within a sphere whose radius is about 0.4 of its atom's shortest bond.", "A label such as Co1 counts that element's sites, in the structure's order.", "In our tests on oxides, the gap in r²SCAN with a U missed measured ones by 0.5 eV on average, and was about as often too wide as too narrow."], "caution": "Some of these results are doubtful; see the notes after them.", "structure": {"cell": {"a": 11.716, "b": 10.018, "c": 9.068, "beta": 97.35}, "sites": [["Sr", "4e", 0.1515, 0.1497, 0.6677], ["Sr", "4e", 0.1896, 0.728, 0.3376], ["Sr", "4e", 0.4946, 0.6139, 0.6965], ["Co", "2a", 0, 0, 0], ["Co", "4e", 0.3239, 0.1092, 0.3734], ["P", "4e", 0.0417, 0.0699, 0.2928], ["P", "4e", 0.2868, 0.0729, 0.9903], ["P", "4e", 0.3737, 0.6032, 0.0645], ["O", "4e", 0.0207, 0.1549, 0.1452], ["O", "4e", 0.0576, 0.575, 0.7393], ["O", "4e", 0.0657, 0.5843, 0.1296], ["O", "4e", 0.1485, 0.124, 0.3898], ["O", "4e", 0.165, 0.0199, 0.9318], ["O", "4e", 0.2951, 0.7106, 0.1154], ["O", "4e", 0.2918, 0.1281, 0.1478], ["O", "4e", 0.3161, 0.1864, 0.8848], ["O", "4e", 0.3412, 0.0414, 0.6041], ["O", "4e", 0.3605, 0.6043, 0.8913], ["O", "4e", 0.3735, 0.5389, 0.4723], ["O", "4e", 0.5022, 0.132, 0.3637]], "relaxed_in": "r²SCAN+U (U = 2.3 eV on Co)", "starting_structure": "a measured one from the Crystallography Open Database"}, "values": {"magnetic_order": "ferrimagnetic", "kind_of_order_is_decided_in_this_method": false, "net_moment_μB_per_formula_unit": 1.0, "magnetisation_T": 0.066, "site_moments_μB": {"Co1": 2.6, "Co2": [2.62, -2.62], "O1": 0.03}, "list_of_orders": [{"order": "spins opposed in none of the Co1–Co2 pairs at 4.88 Å, all of the Co2–Co2 pairs at 4.97 Å, all at 5.34 Å and all of the Co1–Co1 pairs at 6.76 Å", "energy_meV_per_magnetic_atom": -0.5}, {"order": "spins opposed in all of the Co1–Co2 pairs at 4.88 Å, all of the Co2–Co2 pairs at 4.97 Å, none at 5.34 Å and none of the Co1–Co1 pairs at 6.76 Å", "energy_meV_per_magnetic_atom": -0.4}, {"order": "the ground state's order (spins opposed in half of the Co1–Co2 pairs at 4.88 Å, all of the Co2–Co2 pairs at 4.97 Å, none at 5.34 Å and none of the Co1–Co1 pairs at 6.76 Å)", "energy_meV_per_magnetic_atom": -0.3}, {"order": "parallel spins", "energy_meV_per_magnetic_atom": 0}]}, "ground_state": {"method": "r²SCAN+U", "program": "dft", "energy_above_hull_meV_per_atom": 0}, "notes_on_the_results": {"notes": ["By their coarse meshes of k-points, the list's energies can be several meV off.", "The lowest orders that were compared lie within 1 meV per magnetic atom of each other, so in this method the crystal would order only below about 10 K, if at all, unless other pairs of spins couple more strongly.", "The magnetic order is undecided, since the lowest states are too close to rank with confidence. One of them has opposed spins and no net moment, and the values are for another. Spins are opposed in half of the Co1–Co2 pairs at 4.88 Å and in all of the Co2–Co2 pairs at 4.97 Å.", "This is the lowest state found from 19 collinear starts. The list's distances and energies, per Co, are from rougher runs with fewer k-points, on the structure relaxed from parallel spins. With the full k-points, and relaxed only where that promised a gain, this state lies 0.3 meV per Co below parallel spins. Relaxing this order promised next to no gain, so its structure is the one to which the parallel start relaxed. The order that is lowest in the list has no final run to set against this one, so the pattern of the opposed spins is in doubt. In the rougher runs, an opposed order at −0.5 meV per Co has a gap in r²SCAN+U that is 0.09 eV wider than parallel spins'. The list leaves out further states, from −0.3 up.", "The electrons with a U may settle in several states, and this is the lowest that a search found in this cell."]}}